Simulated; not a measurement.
{"formula": "Ba12InSi5", "space_group": "Immm", "property": "orbital make-up of the electronic states", "method": {"name": "r²SCAN, with Löwdin's projections of the states", "program": "our DFT code", "known_error": "In our tests on 61 crystals, our DFT code and VASP agreed within 0.05 eV on a centre and 1 point on a share nine times in ten, but another choice of orbitals often changes a share by 10 to 60% of itself, and typically moves a centre by 0.1 eV, or by 0.3 for an early metal's d and 0.7 for a metal's p."}, "notes": ["Our DFT code projects the states on free atoms' orbitals, made orthogonal by Löwdin's method, and our own script averages over energy, so counts and shares are approximate.", "A shell's centre is the mean energy of the middle 80% of its filled states, over all its element's atoms, and its marks are the means around their 10% and 90% points. Its count includes its share of the bonds, so a formally empty shell has one too.", "Energies are from the Fermi level, and states are counted down to −17 eV. A shell may have gaps between its marks, so its centre is a mean and needn't be a level. Weight in a distant band can pull a mark far out, and the centre too.", "Densities of states are of both spins, and are converged to about 5%, except beside narrow peaks and in dips. Those at the Fermi level are averaged over about 0.1 eV, so beside a steep edge they take in its tail.", "The rest of the states lies in shells that aren't named, such as most elements' outer s, or in no orbital, as between the atoms. Most metals' empty p shells aren't projected on, so their neighbours' counts and shares take in part of that weight.", "The empty d shell of Ba is projected on for the shares, and not for the counts.", "The d shell of Ba is wide enough to take in part of the neighbours' states, so its weight at the Fermi level can be too high.", "These states are calculated without spin–orbit coupling, which would split Ba 5p and In 5p."], "caution": "The crystal's structure or ground state is in some doubt; see the notes after the results.", "structure": {"cell": {"a": 10.976, "b": 11.533, "c": 11.803}, "sites": [["Ba", "8l", 0, 0.2008, 0.2825], ["Ba", "8m", 0.3022, 0, 0.1756], ["Ba", "8n", 0.2161, 0.3232, 0], ["In", "2a", 0, 0, 0], ["Si", "2c", 0.5, 0.5, 0], ["Si", "4h", 0, 0.3896, 0.5], ["Si", "4j", 0.5, 0, 0.3959]], "relaxed_in": "r²SCAN", "starting_structure": "a calculated one from the Alexandria database"}, "values": {"filled_shells": {"Ba 5p": {"electrons_per_atom": 6.0, "centre_eV": -14.22, "lower_mark_eV": -14.6, "upper_mark_eV": -13.9}, "In 5s": {"electrons_per_atom": 1.7, "centre_eV": -4.63, "lower_mark_eV": -4.9, "upper_mark_eV": -3.9}, "In 5p": {"electrons_per_atom": 3.4, "centre_eV": -0.51, "lower_mark_eV": -1.8, "upper_mark_eV": -0.1}, "Si 3p": {"electrons_per_atom": 4.0, "centre_eV": -1.25, "lower_mark_eV": -3.9, "upper_mark_eV": -0.4}}, "states_at_the_fermi_level_per_eV_per_atom": 0.24, "mean_states_per_eV_per_atom_in_ranges_from_the_fermi_level": {"−1.5 to 0 eV": 0.91, "−0.3 to 0 eV": 0.68, "0 to 0.3 eV": 0.35, "0 to 1.5 eV": 0.87}, "shares_at_the_fermi_level_percent": {"Ba 5d": 42, "In 5p": 29, "Si 3p": 17, "the rest": 12}, "states_at_the_fermi_level_per_eV_per_atom_of_its_element": {"Ba 5d": 0.15, "In 5s": 0.003, "In 5p": 1.23, "Si 3p": 0.15}}, "ground_state": {"method": "r²SCAN", "program": "our DFT code", "energy_above_hull_meV_per_atom": 60, "magnetic_order": "ferromagnetic", "kind_of_order_is_decided_in_this_method": false}, "notes_on_the_results": {"notes": ["Within 1.5 eV of the Fermi level the density of states, per eV and atom and averaged over about 0.1 eV, is highest (1.58) at the upper end of that range. Within 1.5 eV of the Fermi level it is lowest (0.21) at +0.05 eV.", "The remaining notes are on the crystal's structure and ground state.", "DFT often gives a metal weak moments that the real one lacks, so this one's may not be real.", "A distortion to a lower symmetry shifts atoms by up to 0.01 Å, which is averaged out in the structure that is given."]}, "run_times": {"this_property": ["Our DFT code, r²SCAN single point with density of states, 2 runs (36 atoms, 48 k-points, 245-point k-mesh for the density of states, spin-polarised): 13 to 15 min each on 16 vCPUs (AMD EPYC).", "Of these, the runs added for the analysis of the shells (methods run: r²SCAN) used 3.9 vCPU-hours.", "Of these, the runs added for the analysis of the Fermi level (methods run: r²SCAN) used 3.5 vCPU-hours.", "A calculation may also rest on runs that weren't added for it."]}}